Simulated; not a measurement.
{"formula": "ZrTiSbP", "space_group": "P-3m1", "property": "plasma frequency and Fermi velocity", "method": {"name": "r²SCAN", "program": "The DFT code and BoltzTraP2 26.3.1", "known_error": "In our tests on 28 metals, its plasma frequencies missed the measured ones by 13% in the median and were mostly too high, most of all in the magnets Fe and FeSn, at 1.7 and 2.6 times the measured."}, "notes": ["BoltzTraP2 interpolated the bands from 2892 irreducible k-points. The sums over the Fermi surface are at 300 K, without spin–orbit coupling. The plasma frequency is Drude's, unscreened. All electrons are taken to have one mean free path λ, which isn't calculated. Correlations that make electrons heavier are left out."], "values": {"plasma_frequency_eV": 2.34, "rms_fermi_velocity_1e5_m_per_s": 3.56, "resistivity_times_mean_free_path_1e-16_ohm_m2": 35.1, "lowest_plasma_frequency_eV": 2.09, "highest_plasma_frequency_eV": 2.46, "resistivity_times_mean_free_path_along_best_axis_1e-16_ohm_m2": 31.0, "resistivity_times_mean_free_path_along_worst_axis_1e-16_ohm_m2": 47.6}, "structure": {"cell": {"a": 3.745, "c": 12.949}, "sites": [["Zr", "2d", "1/3", "2/3", 0.109], ["Ti", "2d", "1/3", "2/3", 0.4051], ["Sb", "2d", "1/3", "2/3", 0.7352], ["P", "1a", 0, 0, 0], ["P", "1b", 0, 0, 0.5]], "relaxed_in": "r²SCAN", "starting_structure": "a calculated one from the Open Quantum Materials Database"}, "ground_state": {"method": "r²SCAN", "program": "dft", "energy_above_hull_meV_per_atom": 14, "magnetic_order": "none"}, "notes_on_the_results": {"notes": ["The plasma frequency is 2.46 eV in the ab plane and 2.09 along c, with a root mean square of 2.34. On their own k-mesh, these sums have 0.33 states per eV and atom at the Fermi level.", "The resistivity times λ is 31.0 × 10⁻¹⁶ Ω m² in the ab plane and 47.6 along c, with a harmonic mean of 35.1."]}, "run_times": {"this_property": ["r²SCAN single point with band energies (8 atoms, 324 k-points, bands at 69 k-points): 20 s on 4 vCPUs (Intel Xeon).", "r²SCAN single point with band energies, 9 runs (8 atoms, 324 k-points): from 11 s (bands at 148 k-points) to 39 s (bands at 1,446 k-points) on 16 vCPUs (Intel Xeon), summing to 3.0 min.", "BoltzTraP2, band interpolation and Boltzmann transport, 5 runs (8 atoms, 8 bands): from 6 s (69 irreducible k-points) to 91 s (2,892 irreducible k-points) on 4 vCPUs (AMD EPYC), summing to 2.1 min.", "Together these used 58 vCPU-minutes."]}}